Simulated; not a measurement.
{"formula": "SrMo2O5(SeO3)2", "space_group": "P-1", "property": "Bader charges", "method": {"name": "r²SCAN+rVV10, with Bader's analysis of the density", "program": "our DFT code", "known_error": "In our tests on over 100 crystals, our DFT code's and VASP's mean charges of an element differed by 0.01 e in the median, and by about 0.3 e at most, in perchlorates, where our DFT code's match a calculation with all the electrons."}, "notes": ["Sites are numbered by element in the order of the structure's list, and are given only where an element's atoms differ by 0.05 e or more.", "A Bader charge is not an oxidation state: in a salt it's usually smaller, and in an alloy it also counts how the atoms share the space.", "Our own script averages the atoms' charges, and gives any maximum of the density on a bond between two like atoms of a non-metal or metalloid to those atoms.", "The remaining notes are on the crystal's structure and ground state.", "The gap in r²SCAN+rVV10 is typically 20 to 30% too narrow, by our tests."], "structure": {"cell": {"a": 7.782, "b": 8.14, "c": 8.801, "alpha": 83.16, "beta": 65.33, "gamma": 66.4}, "sites": [["Sr", "2i", 0.0748, 0.2241, 0.4748], ["Mo", "2i", 0.2232, 0.9664, 0.0503], ["Mo", "2i", 0.2301, 0.3736, 0.8031], ["Se", "2i", 0.256, 0.5508, 0.1455], ["Se", "2i", 0.2687, 0.7699, 0.6843], ["O", "2i", 0.0984, 0.5217, 0.0647], ["O", "2i", 0.1063, 0.9027, 0.8713], ["O", "2i", 0.1199, 0.7809, 0.1948], ["O", "2i", 0.14, 0.6293, 0.7153], ["O", "2i", 0.1703, 0.4846, 0.3384], ["O", "2i", 0.1864, 0.8967, 0.5476], ["O", "2i", 0.2335, 0.1691, 0.9248], ["O", "2i", 0.2598, 0.0296, 0.2091], ["O", "2i", 0.2769, 0.2803, 0.6176], ["O", "2i", 0.4506, 0.802, 0.9293], ["O", "2i", 0.4537, 0.3881, 0.7779]], "relaxed_in": "r²SCAN+rVV10", "starting_structure": "a measured one from the Crystallography Open Database"}, "values": {"mean_charges_e": {"Sr": 1.71, "Mo": 2.8, "Se": 2.12, "O": -1.05}, "charges_of_unlike_sites_e": {"O1": -1.15, "O2": -1.16, "O3": -1.15, "O4": -1.15, "O5": -1.17, "O6": -1.16, "O7": -1.05, "O8": -0.89, "O9": -0.92, "O10": -0.87, "O11": -0.87}, "mean_basin_volumes_Å3": {"Sr": 17.0, "Mo": 9.2, "Se": 14.9, "O": 14.8}}, "ground_state": {"method": "r²SCAN+rVV10", "program": "our DFT code", "energy_above_hull_meV_per_atom": 0, "magnetic_order": "none"}, "run_times": {"this_property": ["Our DFT code, r²SCAN+rVV10 single point with Bader charges (32 atoms, 100 k-points): 42 s on 16 vCPUs (AMD EPYC)."]}}